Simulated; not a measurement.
{"material": "amorphous SiO₂/largely crystalline HfO₂ with an oxide layer of 75% Be and 25% In", "family": "dipole layers between amorphous silica and largely crystalline hafnia", "design": {"dopant": "In", "codopant": "Be", "share": 75}, "added_cations_1e14_per_cm2": {"Be": 5.44, "In": 1.81}, "method": "Learned potentials made this structure. NEP89 quenched the two films, and PET-MAD relaxed them, and then, with every mass set to 25 u, melted the middle of the stack at 5000 K, held it at 3200 K for 4.5 ps, cooled it to 1400 K in 9 ps and then to 100 K, and relaxed it. r²SCAN at 500 eV (PAW, Γ point, dipole correction) then relaxed it for up to 12 steps, towards 0.12 eV/Å. Atoms tagged 0 stayed where the potentials put them, and those tagged 2 moved as one body. The undoped stacks' and crystalline oxides' values were calculated beforehand in the DFT code, with the same PAW files. A threshold shift is the vacuum step of a blank, which is the same stack with a layer of HfO₂, less this stack's.", "check_against_measurements": "This method missed its check: for six elements, differences between mean shifts were 0.32 V off, where 0.25 was allowed and predicting no change gives 0.44. That supports a large change's direction, and not its size. The other quantities are unchecked. No measured shift was compared for Be. No measured shift was compared for In.", "limits": "There is no silicon channel, gate metal or fixed charge, and the layer was put at the interface by hand. The potentials have no explicit long-range electrostatics. PET-MAD's energies favour large dipoles more than r²SCAN's do, so it probably exaggerates differences between layers. The slab's free faces can set its gap. The melt's height is fixed by an assumed volume for each oxide, which the added thickness mostly repeats.", "note": "This is one small glass. Its step scatters from glass to glass by 0.6 to 1.2 V, depending on the layer, so only the mean of many is a prediction. A state's shares are as the DFT code divides it among the atoms, and another division would give other shares.", "zero_of_the_shifts": "The blank only adds HfO₂ to HfO₂, which should shift nothing, yet its vacuum step lies 0.26 ± 0.05 V from that of the stack with no layer, for an unknown cause. So the zero of these shifts is unsure by about that much, and those from the blank were mostly more negative than the measured ones.", "threshold_shift_of_all_cells_V": {"mean": 0.143, "standard_error": 0.076, "cells": 128, "mean_from_the_stack_with_no_layer": 0.407}, "r2SCAN": {"vacuum_step_hafnia_less_silica_eV": 0.428, "slab_gap_eV": 3.514, "highest_filled_state_shares": {"O": 0.95, "Si": 0.0, "Hf": 0.05, "In": 0.0, "Be": 0.0}, "lowest_empty_state_shares": {"O": 0.49, "Si": 0.03, "Hf": 0.18, "In": 0.29, "Be": 0.01}, "threshold_shift_V": -0.882, "largest_force_left_eV_per_angstrom": 0.096, "dopants": {"Be": {"effective_coordination_number": 3.36, "oxygen_bond_angstrom": 1.58, "share_of_its_oxygens_on_Si": 0.2, "share_of_its_oxygens_on_Hf": 0.87}, "In": {"effective_coordination_number": 4.39, "oxygen_bond_angstrom": 2.108, "share_of_its_oxygens_on_Si": 0.3, "share_of_its_oxygens_on_Hf": 0.9}}, "Si_O_Si_bridges": 43, "oxygens_on_one_Si": 10, "O_O_bonds": 0}, "structure_from_the_learned_potentials": {"cell_angstrom": [10.5, 10.5, 28.0], "elements": "O O Si Si Si O O O Si O O Si O O Si O Si O Si Si O O O O O Si O Si O O O O Si O Si Si O O Si O O O O Si O O O O O O Si O O Si O O O O O O Si O Si O Si Si O O O Si Si O O O O O O O Hf O O Hf O Hf O Hf Hf O Hf O Hf Hf O O Hf O O O Hf O O O O O O Hf O O Hf O O Hf O O Hf O Hf O Hf O Hf Hf Hf O Hf O Hf O O O Hf O O O O O O O O O Hf O O Hf In Be Be O O O O In O Be O O Be Be Be O O", "tags": "11100011100110011011101000011110000000100010011110101111001111101011100022111121112122111221121122212221122111211111211112212211121212112211111211111111111111111", "positions_angstrom": [[4.219, 8.858, 10.206], [10.103, 3.029, 11.911], [0.924, 6.421, 11.054], [5.177, 0.056, 6.847], [10.236, 8.836, 7.233], [8.065, 0.122, 8.546], [3.982, 2.944, 12.862], [1.85, 9.802, 10.032], [8.567, 10.41, 14.76], [1.141, 4.42, 7.627], [4.697, 5.555, 5.666], [0.464, 3.976, 12.928], [7.952, 9.688, 16.209], [2.021, 5.082, 5.262], [1.091, 3.98, 6.06], [2.11, 7.473, 11.37], [6.165, 0.54, 12.744], [6.965, 6.523, 6.81], [9.074, 10.034, 9.65], [4.827, 4.696, 9.492], [1.052, 6.172, 9.457], [5.476, 10.496, 8.41], [8.176, 6.779, 9.234], [4.266, 1.364, 6.448], [8.49, 2.088, 6.817], [3.159, 6.142, 5.792], [2.283, 10.496, 5.476], [4.993, 10.283, 9.962], [1.154, 5.123, 11.992], [1.493, 1.901, 10.467], [5.27, 6.006, 10.344], [9.384, 10.019, 6.437], [2.674, 8.983, 5.99], [4.204, 9.258, 6.568], [2.622, 1.268, 6.46], [8.585, 3.684, 6.474], [8.774, 4.814, 7.654], [2.877, 6.382, 7.38], [2.302, 0.792, 9.594], [6.706, 0.15, 6.241], [2.934, 7.616, 5.108], [1.292, 8.655, 6.822], [0.775, 7.109, 14.749], [8.154, 0.487, 6.968], [1.854, 2.555, 5.882], [8.381, 8.986, 10.654], [3.218, 4.678, 9.29], [4.96, 7.085, 12.845], [5.212, 3.421, 10.451], [9.471, 7.399, 7.04], [5.404, 3.291, 12.077], [7.084, 4.106, 5.883], [7.351, 6.839, 11.734], [0.136, 1.594, 11.396], [6.032, 10.456, 11.2], [4.761, 0.375, 13.568], [10.009, 3.853, 5.627], [5.543, 4.683, 8.03], [9.576, 0.811, 10.496], [9.93, 6.981, 11.307], [8.47, 7.371, 10.709], [5.947, 4.734, 12.57], [2.788, 8.887, 11.031], [2.164, 1.002, 8.02], [5.86, 6.222, 11.849], [2.068, 5.464, 8.443], [0.754, 0.774, 12.613], [3.826, 0.954, 10.197], [6.442, 2.125, 12.486], [8.352, 6.4, 7.673], [6.032, 5.204, 6.557], [10.206, 9.215, 8.814], [9.385, 3.339, 21.247], [1.879, 10.2, 20.628], [8.902, 1.512, 19.04], [6.768, 2.737, 17.404], [9.772, 9.437, 14.366], [10.148, 4.52, 14.163], [3.322, 8.6, 21.077], [7.108, 6.645, 17.321], [6.742, 2.025, 20.741], [9.474, 9.065, 17.816], [9.963, 8.683, 22.892], [5.888, 3.683, 20.028], [1.91, 1.605, 22.553], [3.09, 1.563, 20.89], [2.729, 1.123, 12.828], [4.957, 5.702, 20.05], [8.644, 3.132, 17.977], [4.139, 3.382, 21.043], [8.696, 1.42, 21.042], [1.955, 10.131, 18.536], [3.339, 0.256, 17.134], [6.82, 4.756, 21.787], [5.911, 0.134, 20.13], [8.349, 4.563, 16.378], [9.776, 7.033, 21.006], [7.222, 7.746, 22.818], [5.947, 6.62, 21.866], [9.114, 1.377, 15.083], [9.89, 10.175, 20.752], [1.514, 3.555, 20.753], [1.99, 8.651, 22.707], [4.802, 1.679, 19.209], [2.451, 0.839, 14.765], [0.636, 6.926, 22.467], [1.733, 6.815, 20.768], [5.083, 3.518, 15.518], [6.242, 7.664, 18.825], [2.623, 5.233, 18.981], [1.902, 5.03, 22.776], [4.693, 2.123, 17.232], [0.055, 2.874, 17.125], [7.35, 10.362, 13.639], [3.255, 3.774, 14.794], [8.145, 8.782, 19.203], [8.729, 5.243, 21.008], [6.025, 9.686, 18.329], [1.457, 3.558, 18.392], [7.712, 4.352, 19.308], [0.8, 6.523, 18.717], [3.033, 5.176, 21.068], [0.522, 3.388, 22.447], [3.208, 8.688, 19.11], [8.392, 8.543, 21.413], [9.905, 1.423, 22.735], [3.998, 10.027, 15.392], [10.278, 4.848, 19.177], [3.283, 8.053, 15.488], [7.389, 10.336, 21.411], [6.34, 4.788, 16.658], [9.926, 5.214, 22.788], [8.843, 6.992, 14.611], [5.406, 8.391, 20.63], [7.382, 6.826, 20.38], [5.57, 0.694, 16.126], [3.951, 6.766, 22.128], [4.317, 0.024, 21.315], [5.506, 6.221, 15.299], [9.783, 7.174, 17.3], [10.009, 5.666, 15.765], [0.624, 8.557, 18.842], [0.423, 10.413, 17.143], [0.697, 10.273, 22.341], [0.575, 1.39, 15.659], [4.548, 7.427, 16.314], [4.526, 6.371, 14.1], [1.132, 5.401, 17.005], [3.119, 5.7, 14.462], [2.788, 3.064, 16.669], [2.929, 9.694, 12.399], [7.151, 7.604, 15.391], [4.592, 6.818, 17.735], [6.34, 9.98, 16.792], [2.104, 1.711, 19.058], [1.625, 3.049, 13.682], [2.264, 7.022, 14.912], [4.178, 5.579, 18.576], [10.059, 7.969, 14.386], [4.962, 4.201, 18.122], [5.555, 8.724, 16.019]]}, "structure_after_r2SCAN": {"cell_angstrom": [10.5, 10.5, 28.0], "elements": "O O Si Si Si O O O Si O O Si O O Si O Si O Si Si O O O O O Si O Si O O O O Si O Si Si O O Si O O O O Si O O O O O O Si O O Si O O O O O O Si O Si O Si Si O O O Si Si O O O O O O O Hf O O Hf O Hf O Hf Hf O Hf O Hf Hf O O Hf O O O Hf O O O O O O Hf O O Hf O O Hf O O Hf O Hf O Hf O Hf Hf Hf O Hf O Hf O O O Hf O O O O O O O O O Hf O O Hf In Be Be O O O O In O Be O O Be Be Be O O", "tags": "11100011100110011011101000011110000000100010011110101111001111101011100022111121112122111221121122212221122111211111211112212211121212112211111211111111111111111", "positions_angstrom": [[4.26, 8.994, 10.284], [10.088, 3.182, 11.805], [0.963, 6.527, 10.986], [5.177, 0.056, 6.847], [10.236, 8.836, 7.233], [8.065, 0.122, 8.546], [3.964, 3.128, 12.742], [1.875, 9.899, 10.065], [8.68, 10.785, 14.592], [1.141, 4.42, 7.627], [4.697, 5.555, 5.666], [0.436, 4.163, 12.812], [8.05, 10.093, 16.023], [2.021, 5.082, 5.262], [1.091, 3.98, 6.06], [2.132, 7.577, 11.327], [6.257, 0.782, 12.622], [6.965, 6.523, 6.81], [9.103, 10.081, 9.647], [4.818, 4.773, 9.468], [1.072, 6.276, 9.388], [5.476, 10.496, 8.41], [8.186, 6.822, 9.219], [4.266, 1.364, 6.448], [8.49, 2.088, 6.817], [3.159, 6.142, 5.792], [2.283, 10.496, 5.476], [5.025, 10.397, 9.968], [1.244, 5.189, 11.834], [1.513, 2.026, 10.403], [5.252, 6.139, 10.221], [9.384, 10.019, 6.437], [2.674, 8.983, 5.99], [4.204, 9.258, 6.568], [2.622, 1.268, 6.46], [8.585, 3.684, 6.474], [8.774, 4.814, 7.654], [2.877, 6.382, 7.38], [2.32, 0.872, 9.595], [6.706, 0.15, 6.241], [2.934, 7.616, 5.108], [1.292, 8.655, 6.822], [0.876, 7.471, 14.489], [8.154, 0.487, 6.968], [1.854, 2.555, 5.882], [8.42, 9.05, 10.667], [3.207, 4.69, 9.296], [4.91, 7.379, 12.604], [5.262, 3.533, 10.414], [9.471, 7.399, 7.04], [5.413, 3.489, 12.038], [7.084, 4.106, 5.883], [7.349, 6.92, 11.674], [0.138, 1.744, 11.324], [6.155, 10.689, 11.082], [4.823, 0.569, 13.349], [10.009, 3.853, 5.627], [5.543, 4.683, 8.03], [9.621, 0.89, 10.43], [9.958, 7.036, 11.259], [8.498, 7.431, 10.686], [5.839, 4.968, 12.515], [2.817, 9.002, 11.089], [2.164, 1.002, 8.02], [5.817, 6.416, 11.725], [2.068, 5.464, 8.443], [0.779, 0.978, 12.557], [3.843, 1.064, 10.193], [6.504, 2.378, 12.439], [8.352, 6.4, 7.673], [6.032, 5.204, 6.557], [10.206, 9.215, 8.814], [9.522, 3.756, 20.976], [2.017, 10.617, 20.358], [8.972, 1.889, 18.752], [6.861, 3.124, 17.102], [9.903, 9.819, 14.246], [10.112, 4.873, 13.943], [3.459, 9.017, 20.806], [7.239, 7.063, 17.061], [6.875, 2.442, 20.51], [9.593, 9.496, 17.578], [10.101, 9.1, 22.621], [6.036, 4.1, 19.799], [2.047, 2.022, 22.282], [3.228, 1.98, 20.62], [2.754, 1.309, 12.691], [5.091, 6.117, 19.788], [8.72, 3.502, 17.678], [4.276, 3.799, 20.772], [8.834, 1.838, 20.772], [2.063, 10.542, 18.292], [3.483, 0.628, 16.941], [6.958, 5.173, 21.517], [6.054, 0.555, 19.873], [8.426, 4.981, 16.134], [9.913, 7.45, 20.735], [7.36, 8.163, 22.548], [6.084, 7.037, 21.596], [9.18, 1.775, 14.862], [10.027, 10.592, 20.481], [1.652, 3.972, 20.483], [2.128, 9.068, 22.436], [4.944, 2.087, 18.961], [2.559, 1.143, 14.614], [0.774, 7.343, 22.196], [1.87, 7.232, 20.498], [5.139, 3.927, 15.277], [6.362, 8.078, 18.568], [2.767, 5.637, 18.705], [2.04, 5.448, 22.506], [4.81, 2.494, 16.991], [0.149, 3.327, 16.874], [7.467, 10.617, 13.472], [3.3, 4.107, 14.61], [8.255, 9.198, 18.946], [8.867, 5.66, 20.737], [6.132, 10.103, 18.072], [1.568, 3.982, 18.16], [7.849, 4.737, 19.024], [0.963, 6.959, 18.439], [3.171, 5.593, 20.797], [0.659, 3.805, 22.177], [3.306, 9.058, 18.843], [8.53, 8.96, 21.142], [10.043, 1.84, 22.464], [4.085, 10.339, 15.218], [10.442, 5.309, 18.928], [3.392, 8.359, 15.295], [7.527, 10.753, 21.14], [6.42, 5.197, 16.414], [10.063, 5.631, 22.517], [8.948, 7.38, 14.336], [5.544, 8.808, 20.359], [7.511, 7.232, 20.104], [5.668, 1.074, 15.848], [4.089, 7.184, 21.858], [4.455, 0.441, 21.044], [5.603, 6.637, 15.048], [9.914, 7.61, 17.02], [10.094, 6.068, 15.539], [0.734, 8.979, 18.591], [0.537, 10.859, 16.909], [0.835, 10.69, 22.07], [0.662, 1.835, 15.42], [4.695, 7.775, 16.066], [4.545, 6.742, 13.92], [1.276, 5.825, 16.712], [3.176, 6.024, 14.275], [2.881, 3.426, 16.467], [2.887, 9.822, 12.45], [7.283, 8.009, 15.15], [4.737, 7.178, 17.479], [6.441, 10.379, 16.545], [2.22, 2.127, 18.804], [1.566, 3.275, 13.652], [2.342, 7.338, 14.752], [4.322, 5.96, 18.332], [10.172, 8.349, 14.165], [5.085, 4.584, 17.885], [5.675, 9.1, 15.789]]}, "run_times": ["melt and quench of 2 cells with the learned potential PET-MAD, 64 runs (161 atoms): 4,097 to 6,039 s each on 4 vCPUs (AMD EPYC).", "r²SCAN relaxation, 128 runs (161 atoms): 120 to 942 s each on 16 vCPUs (AMD EPYC, Intel Xeon).", "HSE06 single point, 4 runs (161 atoms): 430 to 622 s each on 16 vCPUs (AMD EPYC)."]}